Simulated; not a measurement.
{"formula": "Bi2O2(SeO4)", "space_group": "Ccce", "property": "point defect", "of": {"defect": "Cl on O's site", "site": ["O", "8h", 0.25, 0, 0.0116]}, "method": {"name": "HSE06 supercell at one k-point, with the atoms held where r²SCAN left them after a search in PBEsol, and corrected for its size", "program": "VASP 6.6.1, with our DFT code for the band gap and the permittivities, and pydefect 0.10.1 for the correction"}, "notes": ["Only the nearest neighbours are listed, so longer bonds may be left out.", "In such a compound of Bi, HSE06's gap may be too wide as well as too narrow, and the levels' depths err with it.", "The remaining notes are on the crystal's structure and ground state.", "With spin–orbit coupling a gap in r²SCAN is usually too narrow, so it needn't be nearer the real one than the gap without."], "caution": "Some of these results are doubtful; see the notes after them.", "values": {"host_band_gap_eV": 3.53, "stable_charges": [1, -1], "transition_levels": [{"charges": "+1/-1", "above_valence_band_eV": 2.39, "below_conduction_band_eV": 1.14}]}, "structure": {"origin_choice": 2, "cell": {"a": 5.727, "b": 15.221, "c": 5.746}, "sites": [["Bi", "8f", 0, 0.5788, 0.25], ["Se", "4a", 0, 0.25, 0.25], ["O", "8h", 0.25, 0, 0.0116], ["O", "16i", 0.1569, 0.1803, 0.4063]], "relaxed_in": "r²SCAN", "starting_structure": "a guess, made by putting other elements into another crystal's structure, and relaxing or resizing it with learned potentials"}, "ground_state": {"method": "r²SCAN", "program": "our DFT code", "energy_above_hull_meV_per_atom": 9, "magnetic_order": "none"}, "notes_on_the_results": {"notes": ["Charges from +1 to −1 were calculated, in a supercell of 72 atoms whose images lie 10.0 Å apart. There, at one mean-value k-point, away from Γ, VASP relaxed ten defect structures with PBEsol, and then, with r²SCAN, the best at each charge that the defect held. A relaxation stops, often at its first step in the second functional, once it is predicted to gain under 4 meV more in the first or 8 meV in the second, and that gain is counted. One that runs out of steps may have up to 50 meV left. The size correction (after Kumagai and Oba) uses a static permittivity of 23 to 63 by axis. Of two sites it is on the one that is lowest at a charge of +1, by 0.50 eV in PBEsol. Its other charges were started only there, and on another site its levels may differ.", "VASP then ran HSE06 on three of the defect's structures and on the perfect cell, with the atoms held. Those are the states that were stable in r²SCAN or might become so, and the hybrid hasn't tested any other charge. The valence-band top is the perfect cell's highest level, moved by r²SCAN's step from its k-point to the true top, and the gap of 3.5 eV is HSE06's by our DFT code. These values leave out spin–orbit coupling, which narrows the ground state's gap by 0.48 eV.", "As the Fermi level rises through the gap, the defect's charge goes from +1 to −1. (+1/−1) lies 2.39 eV above the valence-band top and 1.14 eV below the conduction-band bottom. It takes more than one electron at once (negative U), and there the charge 0 lies 0.62 eV higher.", "Counting from the valence-band top, the study from r²SCAN's energies, in the same gap, has (+1/−1) at 2.34 eV.", "At a charge of +1, it has 4 Bi at 2.67 to 2.72 Å and 6 O at 2.84 to 2.96 Å, where O had 4 Bi at 2.32 to 2.40 Å and 6 O at 2.87 Å. At a charge of −1, it has 4 Bi at 2.71 to 2.81 Å and 6 O at 2.78 to 3.06 Å, where O had 4 Bi at 2.32 to 2.40 Å and 6 O at 2.87 Å, and one Bi atom has moved 0.7 Å away from the defect's site.", "At a charge of −1, HSE06 leaves a force of 0.8 eV/Å, net of any in the perfect cell, on an atom, so that state might gain up to some tenths of an eV by relaxing.", "The remaining notes are on the crystal's structure and ground state.", "Without spin–orbit coupling, a wide gap in r²SCAN of an oxide of Bi is typically within about 10% of the measured edge of absorption."], "on_the_method": {"known_error": "Twenty donors' levels were 0.13 eV from measured ones on average, but the eight deeper than 0.1 eV were 0.3 off and the worst 1.2."}}, "run_times": {"this_property": ["Our DFT code, r²SCAN single point, 2 runs (18 atoms): 10 s (36 k-points) and 22 s (160 k-points) on 4 vCPUs (AMD EPYC).", "Our DFT code, HSE06 single point with band energies (18 atoms, 36 k-points, bands at 3 k-points): 70 s on 16 vCPUs (AMD EPYC).", "Our DFT code, r²SCAN single point with band energies (18 atoms, 72 k-points, bands at 4 k-points): 17 s on 4 vCPUs (AMD EPYC).", "Our DFT code, r²SCAN DFPT Γ-point phonons, permittivity and Born charges with their ground state (18 atoms, 75 k-points, further k-points of its own for the field's response): 56 s on 16 vCPUs (AMD EPYC).", "pydefect, finite-size charge corrections, 11 runs: 2 to 3 s each on 4 vCPUs (AMD EPYC), summing to 24 s.", "Its runs, timed or not, include those on the perfect crystal, and the semilocal search for the defect's structures."]}}